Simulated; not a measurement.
{"formula": "CrO(PO4)", "space_group": "Cc", "property": "orbital make-up of the electronic states", "method": {"name": "r²SCAN+U (U = 1 eV on Cr), with Löwdin's projections of the states", "program": "our DFT code", "known_error": "In our tests on eleven compounds of Cr to Ni, VASP's U, which acts on other orbitals than our DFT code's, gave the d states 1 to 9 points more of the valence edge, in one made the lowest empty state another band's, and moved the d states' centre up by up to 0.4 eV and the anion's p down by up to 0.6 in the five where those were compared, while another choice of orbitals often changes a share by 10 to 60% of itself."}, "notes": ["Our DFT code projects the states on free atoms' orbitals, made orthogonal by Löwdin's method, and our own script averages over energy, so counts and shares are approximate.", "A shell's centre is the mean energy of the middle 80% of its filled states, over all its element's atoms, and its marks are the means around their 10% and 90% points. Its count includes its share of the bonds, so a formally empty shell has one too.", "What a shell has below the lowest energy that is counted, as in the 2s bands of N, O and F, is left out, so its count can be short.", "Energies are from the valence-band top, and states are counted down to −12 eV. A shell may have gaps between its marks, so its centre is a mean and needn't be a level. Weight in a distant band can pull a mark far out, and the centre too.", "The U lowers the filled states of the shell that it acts on and raises the empty ones, so these figures depend on its size.", "The shares of the highest filled and the lowest empty state are means over any states that are degenerate with them. Those within 0.3 eV can differ, since a flatter band nearby can outweigh that state.", "The rest of the states lies in shells that aren't named, such as most elements' outer s, or in no orbital, as between the atoms. Most metals' empty p shells aren't projected on, so their neighbours' counts and shares take in part of that weight.", "The remaining notes are on the crystal's structure and ground state.", "In our tests on oxides, the gap in r²SCAN with a U missed measured ones by 0.5 eV on average, and was about as often too wide as too narrow.", "r²SCAN+U can choose the wrong magnetic order, or give one to a crystal that really has none."], "caution": "The crystal's structure or ground state is in some doubt; see the notes after the results.", "structure": {"cell": {"a": 7.198, "b": 6.843, "c": 7.162, "beta": 113.54}, "sites": [["Cr", "4a", 0, 0.2228, 0], ["P", "4a", 0.1995, 0.3777, 0.7025], ["O", "4a", 0.0485, 0.5098, 0.5384], ["O", "4a", 0.0826, 0.2379, 0.7847], ["O", "4a", 0.1827, 0.1407, 0.1811], ["O", "4a", 0.3041, 0.2394, 0.6044], ["O", "4a", 0.3577, 0.4958, 0.8725]], "relaxed_in": "r²SCAN+U (U = 1 eV on Cr)", "starting_structure": "a calculated one from the Open Quantum Materials Database"}, "values": {"filled_shells": {"Cr 3d": {"electrons_per_atom": 3.9, "centre_eV": -4.17, "lower_mark_eV": -6.6, "upper_mark_eV": -0.9}, "P 3p": {"electrons_per_atom": 1.0, "centre_eV": -5.51, "lower_mark_eV": -6.8, "upper_mark_eV": -2.4}, "O 2p": {"electrons_per_atom": 4.8, "centre_eV": -3.37, "lower_mark_eV": -6.8, "upper_mark_eV": -0.9}}, "shares_within_0.3_eV_of_the_valence_band_top_percent": {"O 2p": 62, "Cr 3d": 34, "P 3p": 1, "the rest": 3}, "shares_within_0.3_eV_of_the_conduction_band_bottom_percent": {"Cr 3d": 53, "O 2p": 41, "P 3p": 1, "the rest": 5}, "shares_of_the_highest_filled_state_percent": {"O 2p": 66, "Cr 3d": 31, "the rest": 3}, "shares_of_the_lowest_empty_state_percent": {"Cr 3d": 54, "O 2p": 39, "P 3p": 1, "the rest": 6}}, "ground_state": {"method": "r²SCAN+U", "program": "our DFT code", "energy_above_hull_meV_per_atom": 32, "magnetic_order": "antiferromagnetic"}, "notes_on_the_results": {"notes": ["The remaining notes are on the crystal's structure and ground state.", "Another structure of this formula, one from the Materials Project in space group P4/n, lies 5 meV per atom below the crystal.", "The electrons with a U may settle in several states, and this is the lowest that a search found in this cell."]}, "run_times": {"this_property": ["Our DFT code, r²SCAN+U single point with density of states (28 atoms, 4×4×4 k-mesh, 648-point k-mesh for the density of states, spin-polarised): 2.6 min on 16 vCPUs (AMD EPYC)."]}}